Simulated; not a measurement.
{"formula": "Rb2MnTe2", "space_group": "Ibam", "property": "surface energy and band edges", "of": {"face": "(0 1 0)", "termination": "Rb, with Te at 0.57 Å beneath it as cut"}, "method": {"name": "r²SCAN+rVV10 on a slab, with HSE06 for the band edges that are marked so", "program": "dft", "known_error": "Magnets with a gap are untested, and on ten faces of other crystals ionisation energies were on average 0.8 eV too low in r²SCAN and 0.4 eV off in HSE06, and up to 1.7 and 1.1 too low."}, "notes": ["The slab was started in the crystal's magnetic order, and no other was tried at the face.", "The moments are sizes, for each element's outermost atoms, however deep those lie. Each is within a sphere whose radius is about 0.4 of its atom's shortest bond, so a change in that bond at the face changes the value by that alone.", "The cut breaks 7.5 Rb–Te (3.67 Å) bonds per nm², for the two new faces together.", "The slab's atoms weren't shaken in DFT, so any distortion that orders the orbitals at the face may have been missed. In our tests with a U on six faces whose ions have a choice of orbitals, shaking lowered two surface energies, by 12 and 23%.", "The slab is bare and stoichiometric. A learned potential (PET-OMat) chose its cut and starting positions, from which r²SCAN+rVV10 relaxed it, with its middle held. A reconstruction may have been missed.", "The remaining notes are on the crystal's structure and ground state.", "Without a U, the gap in r²SCAN+rVV10 of a compound with moments on an open d shell can be several times too narrow.", "With spin–orbit coupling a gap in r²SCAN+rVV10 is usually too narrow, so it needn't be nearer the real one than the gap without.", "r²SCAN+rVV10 can choose the wrong magnetic order, or give one to a crystal that really has none."], "structure": {"cell": {"a": 7.63, "b": 14.612, "c": 6.951}, "sites": [["Rb", "8j", 0.173, 0.3558, 0], ["Mn", "4a", 0, 0, 0.25], ["Te", "8j", 0.1921, 0.105, 0]], "relaxed_in": "r²SCAN+rVV10", "starting_structure": "a measured one from the Crystallography Open Database", "slab": {"atoms": 30, "thickness_A": 21.9, "surface_cell": {"a": 6.95, "b": 7.63, "gamma": 90.0}}}, "values": {"surface_energy_J_per_m2": 0.21, "ionisation_energy_eV": 3.67, "electron_affinity_eV": 1.03, "ionisation_energy_hse06_eV": 4.05, "electron_affinity_hse06_eV": 0.9, "gap_at_face_eV": 2.65, "tensile_surface_stress_averaged_over_directions_N_per_m": 0.2, "outer_atoms_move_out_from_slab_middle_A": {"Rb": -0.02}, "moment_within_spheres_of_topmost_atoms_μB": {"Mn": 4.31}, "their_moment_within_spheres_in_the_crystal_μB": {"Mn": 4.31}}, "ground_state": {"method": "r²SCAN+rVV10", "program": "dft", "energy_above_hull_meV_per_atom": 0, "magnetic_order": "antiferromagnetic"}, "notes_on_the_results": {"notes": ["The values leave out spin–orbit coupling, which takes the crystal's gap from 2.65 to 2.49 eV, and can move both band edges."]}, "run_times": {"this_property": ["The learned potential PET-OMat, first guess at the structure, which DFT may not use (10 atoms): 12 s on 4 vCPUs (AMD EPYC).", "The learned potential PET-OMat, screening and relaxations of candidate slabs, 3 runs (at most 96 atoms): from 45 s (1 face) to 2.8 min (13 faces) on 16 vCPUs, summing to 5.7 min.", "r²SCAN+rVV10 relaxation in a fixed cell, 6 runs (9 k-points, spin-polarised, cell with vacuum): from 23 s (20 atoms, 4 steps) to 2.1 min (50 atoms, 4 steps) on 16 vCPUs (AMD EPYC), summing to 5.5 min.", "r²SCAN+rVV10 single point, 7 runs (spin-polarised, cell with vacuum): from 15 s (20 atoms, 9 k-points) to 71 s (50 atoms, 9 k-points) on 16 vCPUs (AMD EPYC), summing to 4.1 min.", "r²SCAN+rVV10 single point, 5 runs (spin-polarised): from 23 s (10 atoms, 36 k-points) to 33 s (10 atoms, 54 k-points) on 4 vCPUs (AMD EPYC), summing to 2.5 min.", "r²SCAN+rVV10 single point with band energies, 3 runs (9 k-points, spin-polarised, cell with vacuum): from 56 s (30 atoms, bands at 16 k-points) to 4.2 min (50 atoms, bands at 15 k-points) on 16 vCPUs (AMD EPYC), summing to 6.4 min.", "r²SCAN+rVV10 single point with band energies (10 atoms, 16 k-points, bands at 1 k-point, spin-polarised): 20 s on 4 vCPUs (AMD EPYC).", "HSE06 single point with band energies (10 atoms, 16 k-points, bands at 2 k-points, spin-polarised): 34 s on 16 vCPUs (AMD EPYC).", "HSE06 single point, 3 runs (spin-polarised, cell with vacuum): from 66 s (20 atoms, 4 k-points) to 88 s (30 atoms, 2 k-points) on 16 vCPUs (AMD EPYC), summing to 3.9 min.", "Together these used 7.2 vCPU-hours.", "These runs were for 3 cuts of its faces together."]}}